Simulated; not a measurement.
{"formula": "Cu2AgZn8", "space_group": "C2/m", "property": "Bader charges", "method": {"name": "r²SCAN, with Bader's analysis of the density", "program": "our DFT code", "known_error": "In our tests on over 100 crystals, our DFT code's and VASP's mean charges of an element differed by 0.01 e in the median, and by about 0.3 e at most, in perchlorates, where our DFT code's match a calculation with all the electrons."}, "notes": ["Sites are numbered by element in the order of the structure's list, and are given only where an element's atoms differ by 0.05 e or more.", "A Bader charge is not an oxidation state: in a salt it's usually smaller, and in an alloy it also counts how the atoms share the space.", "Our own script averages the atoms' charges, and gives any maximum of the density on a bond between two like atoms of a non-metal or metalloid to those atoms.", "Electrons between the atoms, as in an electride, count as an atom's unless the density has a maximum there."], "values": {"mean_charges_e": {"Cu": -0.17, "Ag": -0.39, "Zn": 0.09}, "charges_of_unlike_sites_e": {"Zn1": 0.09, "Zn2": 0.07, "Zn3": 0.14, "Zn4": 0.06}, "mean_basin_volumes_Å3": {"Cu": 13.1, "Ag": 17.6, "Zn": 13.3}}, "structure": {"cell": {"a": 13.705, "b": 3.767, "c": 6.069, "beta": 106.49}, "sites": [["Cu", "4i", 0.2716, 0, 0.3589], ["Ag", "2a", 0, 0, 0], ["Zn", "4i", 0.0987, 0, 0.4653], ["Zn", "4i", 0.1851, 0, 0.9121], ["Zn", "4i", 0.3569, 0, 0.8008], ["Zn", "4i", 0.4508, 0, 0.2791]], "relaxed_in": "r²SCAN", "starting_structure": "a calculated one from the Alexandria database"}, "ground_state": {"method": "r²SCAN", "program": "our DFT code", "energy_above_hull_meV_per_atom": 45, "magnetic_order": "none"}, "run_times": {"this_property": ["Our DFT code, r²SCAN single point with Bader charges (11 atoms, 640 k-points): 22 s on 16 vCPUs (AMD EPYC)."]}}